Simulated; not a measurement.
{"series": "The cleavage of L1₂ Ni3Si", "what_changes": "the plane", "about": "These values are gathered from the members' own records, and the series may have further members that aren't given here. A pair of members is compared in the methods that have both. The methods disagree on it if two put it in opposite orders, each by more than any stated margin, and it's otherwise too close to tell if one is within that margin. Signs are counted likewise. A percentage is null where the mean size is within the margin. Agreement between methods doesn't show that they're right.", "quantities": [{"quantity": "the lowest relaxed work of separation, in J/m²", "methods_and_checks": ["The work of separation is the energy to part the crystal at a cut, per unit area, and so is the sum of the two new faces' energies. The rigid one moves the two sides apart with no atom relaxed, and the traction is its slope with the opening. r²SCAN relaxed a member in VASP 6.6.1 (a patched build), and any other functional is a single point on its structures, strained to its own lattice but for HSE06 and r²SCAN+rVV10. The main method missed its check against published measurements, most of them taken from abstracts or at second hand: Griffith's toughness was off by 64% (1.3 MPa√m) at the median of 12 measured planes of metallic crystals, and too low in 9, as plastic flow adds to the real one, and the order was right in 60% of the pairs whose measurements differ by over 30%. The plane of lowest toughness was one that is seen to cleave most readily in 36 of 47 crystals."], "members": [{"member": "(1 0 0)", "note": "From either of two starts, a single point for PBEsol's value kept under half the moments of the state that it repeats, so it may be another magnetic state's. r²SCAN gave the host's atoms at the faces moments of up to 0.49 μB, though the crystal isn't a magnet. It tends to overstate metals' magnetism.", "r2SCAN": 5.33, "PBEsol": 5.61, "RPBE": 4.28, "r2SCAN+rVV10": 6.01}, {"member": "(1 1 1)", "note": "From either of two starts, a single point for PBEsol's value kept under half the moments of the state that it repeats, so it may be another magnetic state's. From either of two starts, a single point for RPBE's value kept under half the moments of the state that it repeats, so it may be another magnetic state's. r²SCAN gave the host's atoms at the faces moments of up to 0.29 μB, though the crystal isn't a magnet. It tends to overstate metals' magnetism.", "r2SCAN": 4.29, "PBEsol": 4.57, "RPBE": 3.42, "r2SCAN+rVV10": 4.95}], "agreement": {"margin": 0.03, "all methods": {"on_each_member's_sign": {"agree": 2, "disagree": 0}, "on_each_pair's_order": {"agree": 1, "disagree": 0}}, "PBEsol against r2SCAN": {"on_each_member's_sign": {"agree": 2, "disagree": 0}, "on_each_pair's_order": {"agree": 1, "disagree": 0}, "mean_difference": 0.28, "mean_absolute_difference_as_percent_of_the_mean_size": 5.8, "mean_absolute_difference_in_changes_between_members_as_percent_of_their_mean_size": 0.0}, "RPBE against r2SCAN": {"on_each_member's_sign": {"agree": 2, "disagree": 0}, "on_each_pair's_order": {"agree": 1, "disagree": 0}, "mean_difference": -0.96, "mean_absolute_difference_as_percent_of_the_mean_size": 20.0, "mean_absolute_difference_in_changes_between_members_as_percent_of_their_mean_size": 17.3}, "r2SCAN+rVV10 against r2SCAN": {"on_each_member's_sign": {"agree": 2, "disagree": 0}, "on_each_pair's_order": {"agree": 1, "disagree": 0}, "mean_difference": 0.67, "mean_absolute_difference_as_percent_of_the_mean_size": 13.9, "mean_absolute_difference_in_changes_between_members_as_percent_of_their_mean_size": 1.9}}}, {"quantity": "the rigid work of separation, in J/m²", "methods_and_checks": ["The work of separation is the energy to part the crystal at a cut, per unit area, and so is the sum of the two new faces' energies. The rigid one moves the two sides apart with no atom relaxed, and the traction is its slope with the opening. r²SCAN relaxed a member in VASP 6.6.1 (a patched build), and any other functional is a single point on its structures, strained to its own lattice but for HSE06 and r²SCAN+rVV10. The main method missed its check against published measurements, most of them taken from abstracts or at second hand: Griffith's toughness was off by 64% (1.3 MPa√m) at the median of 12 measured planes of metallic crystals, and too low in 9, as plastic flow adds to the real one, and the order was right in 60% of the pairs whose measurements differ by over 30%. The plane of lowest toughness was one that is seen to cleave most readily in 36 of 47 crystals."], "members": [{"member": "(1 0 0)", "note": "From either of two starts, a single point for PBEsol's value kept under half the moments of the state that it repeats, so it may be another magnetic state's. r²SCAN gave the host's atoms at the faces moments of up to 0.49 μB, though the crystal isn't a magnet. It tends to overstate metals' magnetism.", "r2SCAN": 5.54, "PBEsol": 5.81, "RPBE": 4.49, "r2SCAN+rVV10": 6.21}, {"member": "(1 1 1)", "note": "From either of two starts, a single point for PBEsol's value kept under half the moments of the state that it repeats, so it may be another magnetic state's. From either of two starts, a single point for RPBE's value kept under half the moments of the state that it repeats, so it may be another magnetic state's. r²SCAN gave the host's atoms at the faces moments of up to 0.29 μB, though the crystal isn't a magnet. It tends to overstate metals' magnetism.", "r2SCAN": 4.31, "PBEsol": 4.59, "RPBE": 3.44, "r2SCAN+rVV10": 4.98}], "agreement": {"margin": 0.03, "all methods": {"on_each_member's_sign": {"agree": 2, "disagree": 0}, "on_each_pair's_order": {"agree": 1, "disagree": 0}}, "PBEsol against r2SCAN": {"on_each_member's_sign": {"agree": 2, "disagree": 0}, "on_each_pair's_order": {"agree": 1, "disagree": 0}, "mean_difference": 0.275, "mean_absolute_difference_as_percent_of_the_mean_size": 5.6, "mean_absolute_difference_in_changes_between_members_as_percent_of_their_mean_size": 0.8}, "RPBE against r2SCAN": {"on_each_member's_sign": {"agree": 2, "disagree": 0}, "on_each_pair's_order": {"agree": 1, "disagree": 0}, "mean_difference": -0.96, "mean_absolute_difference_as_percent_of_the_mean_size": 19.5, "mean_absolute_difference_in_changes_between_members_as_percent_of_their_mean_size": 14.6}, "r2SCAN+rVV10 against r2SCAN": {"on_each_member's_sign": {"agree": 2, "disagree": 0}, "on_each_pair's_order": {"agree": 1, "disagree": 0}, "mean_difference": 0.67, "mean_absolute_difference_as_percent_of_the_mean_size": 13.6, "mean_absolute_difference_in_changes_between_members_as_percent_of_their_mean_size": 0.0}}}, {"quantity": "the peak of the rigid traction, in GPa", "methods_and_checks": ["The work of separation is the energy to part the crystal at a cut, per unit area, and so is the sum of the two new faces' energies. The rigid one moves the two sides apart with no atom relaxed, and the traction is its slope with the opening. r²SCAN relaxed a member in VASP 6.6.1 (a patched build), and any other functional is a single point on its structures, strained to its own lattice but for HSE06 and r²SCAN+rVV10. The main method missed its check against published measurements, most of them taken from abstracts or at second hand: Griffith's toughness was off by 64% (1.3 MPa√m) at the median of 12 measured planes of metallic crystals, and too low in 9, as plastic flow adds to the real one, and the order was right in 60% of the pairs whose measurements differ by over 30%. The plane of lowest toughness was one that is seen to cleave most readily in 36 of 47 crystals."], "members": [{"member": "(1 0 0)", "note": "From either of two starts, a single point for PBEsol's value kept under half the moments of the state that it repeats, so it may be another magnetic state's. r²SCAN gave the host's atoms at the faces moments of up to 0.49 μB, though the crystal isn't a magnet. It tends to overstate metals' magnetism.", "r2SCAN": 38.9, "PBEsol": 39.0, "RPBE": 31.8, "r2SCAN+rVV10": 40.7}, {"member": "(1 1 1)", "note": "From either of two starts, a single point for PBEsol's value kept under half the moments of the state that it repeats, so it may be another magnetic state's. From either of two starts, a single point for RPBE's value kept under half the moments of the state that it repeats, so it may be another magnetic state's. r²SCAN gave the host's atoms at the faces moments of up to 0.29 μB, though the crystal isn't a magnet. It tends to overstate metals' magnetism.", "r2SCAN": 33.2, "PBEsol": 34.1, "RPBE": 27.5, "r2SCAN+rVV10": 35.2}], "agreement": {"margin": 0.3, "all methods": {"on_each_member's_sign": {"agree": 2, "disagree": 0}, "on_each_pair's_order": {"agree": 1, "disagree": 0}}, "PBEsol against r2SCAN": {"on_each_member's_sign": {"agree": 2, "disagree": 0}, "on_each_pair's_order": {"agree": 1, "disagree": 0}, "mean_difference": 0.5, "mean_absolute_difference_as_percent_of_the_mean_size": 1.4, "mean_absolute_difference_in_changes_between_members_as_percent_of_their_mean_size": 14.0}, "RPBE against r2SCAN": {"on_each_member's_sign": {"agree": 2, "disagree": 0}, "on_each_pair's_order": {"agree": 1, "disagree": 0}, "mean_difference": -6.4, "mean_absolute_difference_as_percent_of_the_mean_size": 17.8, "mean_absolute_difference_in_changes_between_members_as_percent_of_their_mean_size": 24.6}, "r2SCAN+rVV10 against r2SCAN": {"on_each_member's_sign": {"agree": 2, "disagree": 0}, "on_each_pair's_order": {"agree": 1, "disagree": 0}, "mean_difference": 1.9, "mean_absolute_difference_as_percent_of_the_mean_size": 5.3, "mean_absolute_difference_in_changes_between_members_as_percent_of_their_mean_size": 3.5}}}, {"quantity": "Griffith's toughness at its least, in MPa√m", "methods_and_checks": ["The work of separation is the energy to part the crystal at a cut, per unit area, and so is the sum of the two new faces' energies. The rigid one moves the two sides apart with no atom relaxed, and the traction is its slope with the opening. r²SCAN relaxed a member in VASP 6.6.1 (a patched build), and any other functional is a single point on its structures, strained to its own lattice but for HSE06 and r²SCAN+rVV10. The main method missed its check against published measurements, most of them taken from abstracts or at second hand: Griffith's toughness was off by 64% (1.3 MPa√m) at the median of 12 measured planes of metallic crystals, and too low in 9, as plastic flow adds to the real one, and the order was right in 60% of the pairs whose measurements differ by over 30%. The plane of lowest toughness was one that is seen to cleave most readily in 36 of 47 crystals."], "members": [{"member": "(1 0 0)", "note": "From either of two starts, a single point for PBEsol's value kept under half the moments of the state that it repeats, so it may be another magnetic state's. r²SCAN gave the host's atoms at the faces moments of up to 0.49 μB, though the crystal isn't a magnet. It tends to overstate metals' magnetism.", "r2SCAN": 1.31}, {"member": "(1 1 1)", "note": "From either of two starts, a single point for PBEsol's value kept under half the moments of the state that it repeats, so it may be another magnetic state's. From either of two starts, a single point for RPBE's value kept under half the moments of the state that it repeats, so it may be another magnetic state's. r²SCAN gave the host's atoms at the faces moments of up to 0.29 μB, though the crystal isn't a magnet. It tends to overstate metals' magnetism.", "r2SCAN": 1.22}]}]}